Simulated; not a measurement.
{"material": "amorphous Sb₅₀As₁₁Se₃₉", "nominal_atomic_percent": {"As": 11.0, "Sb": 50.0, "Se": 39.0}, "how_its_cells_were_made": "A learned potential (a NEP) cooled 6 melts of about 100 atoms (starting temperature 1200 K) at 0.7 to 2.1 K/ps, under 0.3 GPa, and another, PET-MAD, annealed them. VASP, in r²SCAN+rVV10 without spin, then relaxed each glass's atoms and volume at 0 K. The melts were cooled under a load, which was chosen to bring six trial glasses near their measured densities. So fast a quench leaves more disorder than a real glass has, and the composition may really crystallise or unmix.", "cell": "Number 1 of 6. One cell's values scatter about the glass's.", "atoms_in_the_cell": {"As": 11, "Sb": 49, "Se": 38}, "structure": {"method": "A learned potential's quench, last relaxed in r²SCAN+rVV10 by our DFT code.", "cubic_cell_side_angstrom": 14.291, "positions_angstrom": {"As": [[14.25, 5.87, 7.27], [12.35, 12.96, 2.54], [1.05, 8.3, 2.65], [10.19, 7.33, 13.41], [8.04, 4.81, 4.01], [12.09, 9.21, 2.48], [8.59, 1.8, 9.81], [7.22, 13.1, 6.61], [6.03, 3.64, 4.79], [7.68, 6.32, 11.4], [2.63, 12.38, 9.05]], "Sb": [[2.89, 14.07, 1.42], [12.85, 14.27, 9.69], [0.67, 5.72, 2.08], [10.32, 5.27, 11.64], [2.16, 9.01, 0.36], [2.74, 5.39, 7.17], [9.96, 9.92, 1.0], [3.77, 7.65, 11.04], [8.51, 6.08, 0.83], [10.57, 7.53, 3.92], [12.5, 7.19, 0.53], [11.55, 9.43, 11.5], [7.5, 9.9, 13.23], [1.3, 10.85, 10.88], [6.78, 10.46, 6.46], [6.25, 7.34, 13.45], [8.48, 13.46, 10.55], [13.47, 3.39, 6.63], [6.99, 2.48, 11.85], [11.22, 12.49, 5.08], [13.11, 13.78, 13.75], [2.93, 10.32, 6.61], [2.01, 2.59, 6.8], [4.68, 11.31, 4.52], [8.03, 6.12, 6.4], [5.84, 4.39, 7.4], [13.1, 9.47, 7.65], [6.58, 1.61, 8.06], [10.23, 3.48, 4.9], [0.26, 11.48, 6.16], [0.78, 13.81, 7.79], [13.01, 1.04, 3.51], [4.77, 3.35, 0.79], [9.46, 13.76, 0.31], [13.91, 6.4, 9.99], [12.95, 2.93, 9.43], [1.53, 8.48, 9.21], [1.52, 2.47, 9.67], [6.01, 0.96, 3.41], [11.96, 3.14, 0.24], [4.18, 13.72, 10.89], [0.3, 11.55, 3.0], [1.36, 3.32, 13.04], [4.99, 11.3, 13.68], [7.66, 7.89, 9.27], [8.7, 13.93, 4.42], [2.41, 7.92, 5.03], [10.12, 10.17, 7.68], [4.76, 5.49, 3.33]], "Se": [[8.97, 1.58, 6.18], [4.67, 1.86, 9.98], [1.89, 13.5, 3.79], [0.33, 14.07, 11.62], [3.5, 2.02, 2.77], [7.05, 2.26, 1.33], [8.34, 8.26, 2.43], [5.02, 7.7, 4.72], [6.15, 12.71, 9.54], [13.0, 11.1, 9.88], [10.54, 1.62, 2.75], [7.39, 13.74, 12.96], [0.17, 2.22, 0.8], [2.35, 4.83, 4.03], [11.39, 1.22, 12.83], [2.33, 4.99, 9.78], [3.6, 1.85, 13.27], [5.3, 13.17, 1.78], [11.09, 5.44, 2.46], [13.63, 8.68, 12.87], [11.45, 7.51, 9.69], [2.27, 5.5, 0.04], [1.35, 11.51, 0.45], [9.05, 3.66, 13.31], [6.07, 4.71, 10.74], [8.56, 11.89, 2.03], [12.95, 4.83, 12.79], [10.09, 4.98, 7.36], [5.12, 7.8, 8.81], [4.6, 9.43, 1.19], [11.05, 12.07, 13.28], [12.36, 0.41, 5.95], [8.16, 10.0, 10.68], [9.12, 10.07, 5.25], [4.13, 10.21, 11.38], [10.09, 12.72, 7.81], [13.45, 7.38, 5.58], [4.91, 13.64, 5.78]]}}, "density": {"method": "The volume that VASP's r²SCAN+rVV10 gave after the learned potential's quench.", "known_error": "It was about 4% under the measured density in 32 chalcogenide glasses and films.", "g_per_cm3": 5.57}, "thermal_conductivity": {"method": "Calculated by the harmonic theory of Allen and Feldman, in r²SCAN+rVV10 without spin, by our plane-wave PAW DFT code. That relaxed the cell's atoms again at its volume, to 0.003 eV/Å, and found its force constants by perturbation theory, at 300 eV and Γ. They were interpolated to 4×4×4 wavevectors. The long-ranged forces of the Born charges are left out in this cell, and the levels there are smeared by 0.05 eV. A mode's diffusivity sums its couplings to the others by the heat flux, and we gave that sum's delta function a Gaussian's standard deviation of 0.35 meV, which is four spacings of the lower half of the modes. The modes have Bose–Einstein statistics, and the structure is frozen at every temperature. Anharmonicity, the long free paths of sound waves, any electrons' heat and a film's interfaces are left out.", "known_error": "It usually reads low, and it failed its check on changes. For about 35 chalcogenide glasses and films at room temperature, it gave a median of about 0.75 of the measured value, and 0.6 to 1.15 for eight in ten. Most bulk selenides read about 0.7, as did Ge₂Sb₂Te₅, the best-measured film, while one laboratory's films and two Te-rich glasses mostly read high. It followed the changes among bulk Ge–Ga–Se glasses, but among like tellurides it did worse than assuming none. Other temperatures are unchecked, and many such glasses soften or crystallise below 600 K.", "at_300_k_w_per_m_k": 0.195, "along_x_y_and_z_at_300_k_w_per_m_k": [0.202, 0.209, 0.173], "by_temperature_w_per_m_k": {"100 K": 0.177, "150 K": 0.187, "200 K": 0.192, "250 K": 0.194, "300 K": 0.195, "400 K": 0.196, "500 K": 0.196, "600 K": 0.197}, "notes_on_the_results": {"cautions": ["Its response to a field was very uneven, or off by over 10% by the program's estimate, so it was run again without the field."]}}, "notes_on_the_results": {"remarks": ["2 of the 6 melts showed Bragg peaks at first, and ended amorphous only when cooled again, faster."]}, "run_times": ["r²SCAN+rVV10 relaxation, perturbation theory with a field and Allen–Feldman sums in our DFT code (98 atoms): 960 s on 16 vCPUs (AMD EPYC).", "r²SCAN+rVV10 relaxation, perturbation theory and Allen–Feldman sums in our DFT code (98 atoms): 957 s on 16 vCPUs (AMD EPYC)."]}